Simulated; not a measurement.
{"formula": "Ga2UBr6", "space_group": "P2_1/c", "property": "orbital make-up of the electronic states", "method": {"name": "r²SCAN+U (U = 1 eV on uranium), with Löwdin's projections of the states", "program": "dft", "known_error": "We haven't tested it with a U on an f shell, and without a U another choice of orbitals often changes a share by 10 to 60% of itself, and typically moves a centre by 0.1 eV, or by 0.3 for an early metal's d and 0.7 for a metal's p."}, "notes": ["The DFT code projects the states on free atoms' orbitals, made orthogonal by Löwdin's method, and our own script averages over energy, so counts and shares are approximate.", "A shell's centre is the mean energy of the middle 80% of its filled states, over all its element's atoms, and its marks are the means around their 10% and 90% points. Its count includes its share of the bonds, so a formally empty shell has one too.", "Energies are from the valence-band top, and states are counted down to −12 eV, or −17 for Ga 4s, Ga 4p, U 6d and Br 4p. A shell may have gaps between its marks, so its centre is a mean and needn't be a level. Weight in a distant band can pull a mark far out, and the centre too.", "The U lowers the filled states of the shell that it acts on and raises the empty ones, so these figures depend on its size.", "In reality the 5f states of U are much changed by spin–orbit coupling and by correlation, which are left out, so their figures are only a rough guide.", "The shares of the highest filled and the lowest empty state are means over any states that are degenerate with them. Those within 0.3 eV can differ, since a flatter band nearby can outweigh that state.", "The rest of the states lies in shells that aren't named, such as most elements' outer s, or in no orbital, as between the atoms. Most metals' empty p shells aren't projected on, so their neighbours' counts and shares take in part of that weight.", "The d shell of U is wide enough to take in part of the neighbours' states, so its weight in the filled states can be too high.", "These states are calculated without spin–orbit coupling, which would split Br 4p.", "The remaining notes are on the crystal's structure and ground state.", "The ground state's moments on uranium are the spins alone, without the orbital moments that spin–orbit coupling brings. The real moments on uranium, and their order, may be quite different, or they may vanish.", "In our tests on UO₂, CeO₂ and CeF₃, the gap in r²SCAN+U was about 1 to 3 eV too narrow (against the measured gaps in Chen and Kaltsoyannis, J. Phys. Chem. C 126, 11426, 2022; Lukens et al., Chemical Science, 2023; and Itoh et al., Journal of Luminescence, 2009).", "r²SCAN+U can choose the wrong magnetic order, or give one to a crystal that really has none."], "caution": "The crystal's structure or ground state is in some doubt; see the notes after the results.", "values": {"filled_shells": {"Ga 4s": {"electrons_per_atom": 2.0, "centre_eV": -2.79, "lower_mark_eV": -4.7, "upper_mark_eV": -0.3}, "Ga 4p": {"electrons_per_atom": 0.9, "centre_eV": null, "lower_mark_eV": null, "upper_mark_eV": -1.2}, "U 6d": {"electrons_per_atom": 2.2, "centre_eV": null, "lower_mark_eV": null, "upper_mark_eV": -1.6}, "U 5f": {"electrons_per_atom": 2.8, "centre_eV": -0.8, "lower_mark_eV": -2.0, "upper_mark_eV": -0.1}, "Br 4p": {"electrons_per_atom": 5.2, "centre_eV": -2.04, "lower_mark_eV": -3.4, "upper_mark_eV": -1.0}}, "shares_within_0.3_eV_of_the_valence_band_top_percent": {"U 5f": 42, "Br 4p": 35, "Ga 4s": 18, "Ga 4p": 2, "U 6d": 1, "the rest": 1}, "shares_within_0.3_eV_of_the_conduction_band_bottom_percent": {"U 5f": 92, "Br 4p": 6, "Ga 4p": 1}, "shares_of_the_highest_filled_state_percent": {"Br 4p": 42, "U 5f": 31, "Ga 4s": 23, "Ga 4p": 2, "the rest": 1}, "shares_of_the_lowest_empty_state_percent": {"U 5f": 94, "Br 4p": 4, "Ga 4p": 2}, "other_spins_edge_below_the_valence_band_top_eV": 0.11, "other_spins_edge_above_the_conduction_band_bottom_eV": 1.03, "top_and_bottom_have_opposite_spins": false}, "structure": {"cell": {"a": 7.418, "b": 7.968, "c": 12.464, "beta": 121.41}, "sites": [["Ga", "4e", 0.3308, 0.1127, 0.8021], ["U", "2a", 0, 0, 0], ["Br", "4e", 0.1023, 0.0378, 0.2469], ["Br", "4e", 0.2379, 0.7086, 0.0676], ["Br", "4e", 0.3665, 0.1792, 0.0479]], "relaxed_in": "r²SCAN+U (U = 1 eV on uranium)", "starting_structure": "a calculated one from the Alexandria database"}, "ground_state": {"method": "r²SCAN+U", "program": "dft", "energy_above_hull_meV_per_atom": 98, "magnetic_order": "ferromagnetic", "kind_of_order_is_decided_in_this_method": false}, "notes_on_the_results": {"notes": ["Part of Ga 4p lies far down, among the s bands, which pull its lower mark down to −14.2 eV, and can pull its centre too, which comes out at −3.86 eV, so neither is given as a value.", "Part of U 6d lies far down, among the s bands, which pull its lower mark down to −14.3 eV, and can pull its centre too, which comes out at −4.31 eV, so neither is given as a value.", "The remaining notes are on the crystal's structure and ground state.", "The magnetic order is undecided, since the lowest states are too close to rank with confidence. The spins lie 7.4 Å or more apart and hardly couple, so they would be paramagnetic at all but the lowest temperatures.", "The gap depends on the order: in r²SCAN+U and on the same k-points, another state, with opposed spins and no net moment, has a gap that is 0.06 eV wider.", "The electrons with a U may settle in several states, and this is the lowest that a search found in this cell."]}, "run_times": {"this_property": ["r²SCAN+U single point with density of states (18 atoms, 48 k-points, 336-point k-mesh for the density of states, spin-polarised): 3.2 min on 16 vCPUs (Intel Xeon)."]}}